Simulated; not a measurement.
{"subject": "Segregation of W in place of Co to the coincidence interface of Si-terminated CoSi2(111) with N-terminated WC-type TaN(0001)", "series": ["Guests in place of Co at the coincidence interface of Si-terminated CoSi2(111) with N-terminated WC-type TaN(0001), in which the guest changes", "W in place of Co at the interfaces of CoSi2 (fluorite), in which the other material or the faces that meet changes"], "method": "Plane-wave PAW r²SCAN in our DFT code, at a cutoff of 510 eV, with no spin–orbit coupling, zero-point energy or entropy. The periodic cell has 189 sites and one guest for every 0.86 nm² of the interface, 9.9 Å from its images. Its size is fixed, and its second interface, whose atoms are held, is 15.2 Å away across the CoSi2. The learned potential PET-MAD proposed forms at the interface from 51 starts. r²SCAN relaxed 6 of those forms, mostly the likeliest to be lowest. The perfect crystal, in a cell of 96 sites, was searched likewise. Throughout, the perfect crystal included, the guest replaces one Co atom. It may prefer another sort of site, which isn't compared here. A guest beside a vacancy wasn't tried, and a large one may lie lower there. Nor was it tried on the sites of the TaN or inside that, where it may lie lower. Relaxations ran to 0.015 eV/Å, looser than the program's default, on 4 k-points with a Gaussian smearing of 0.25 eV. Each energy is a single point on 28 k-points, at a smearing of 0.15 eV, with a search for lower electronic states, extrapolated to no smearing. In those the program solves a few k-points and interpolates to the rest, which isn't its default, and the search's trials take a coarser mesh. The other cells' meshes are about as dense. The other methods are such single points on r²SCAN's lowest structures, scaled to their own volume of CoSi2: PBEsol (480 eV, lengths × 0.9993) and RPBE (480 eV, lengths × 1.0144). Neighbours are an element's atoms up to 1.25 times as far as its nearest. A segregation energy is a form's energy less that of the guest's lowest form in the perfect crystal, so a negative one means that the interface binds it. Whether the guest would dissolve or precipitate isn't tested.", "known_errors": "In our tests on 6 cases at interfaces, twice the area moved the lowest segregation energy by 0.04 eV on average (8% of the mean size, and at most 0.11 eV), and the change in the work of separation by 0.07 eV on average (8% of the mean size, and at most 0.18 eV). Harder searches on other potentials found a form over 0.05 eV lower, in the bulk or at the interface, in none of 20 random cases, and on the faces in 4 of 20. None of those tests had a compound wire or SiO2. ", "lab_check": "Too few measurements could be compared to pass or fail our segregation energies at interfaces. Against the only one, a loosely measured enthalpy at Al's interface with Al₂O₃, r²SCAN bound the guest too weakly, by 57% of the measured size.", "clean_interface": {"method": "r²SCAN", "surface_cells_of_wire_and_partner": [7, 12], "angle_between_their_shortest_lattice_vectors_deg": 10.9, "wire_strain_percent": 0, "partner_principal_strains_percent": [-2.2, -2.2], "wire_thickness_A": 15.2, "partner_thickness_A": 9.9, "wire_atoms_in_a_full_layer": 21, "wire_atoms_added_at_the_interface": 0, "wires_outer_layers": [{"atoms": 21, "spacing_from_the_partners_first_layer_A": 2.14}], "pairs_across_the_interface": {"Co-N": {"shortest_A": 2.03, "within_2.36_A": {"pairs_per_nm2": 7.0, "mean_A": 2.12}}, "Co-Ta": {"shortest_A": 3.08, "within_3.55_A": {"pairs_per_nm2": 3.5, "mean_A": 3.29}}, "Si-N": {"shortest_A": 1.7, "within_2.18_A": {"pairs_per_nm2": 14.0, "mean_A": 1.8}}, "Si-Ta": {"shortest_A": 2.53, "within_3.37_A": {"pairs_per_nm2": 12.8, "mean_A": 3.0}}}, "a_layer_of_the_wire": "It has 3 planes, over which its values are means. The outermost plane is 1.38 Å from the partner's first layer.", "work_of_parting_one_layer_within_the_wire_J_m2": 3.07, "found_by": "learned potentials' searches over translations and the number of the wire's formula units, with the lowest forms relaxed in r²SCAN. The orientation and termination were chosen, and the interface was kept sharp."}, "in_the_perfect_crystal": [{"form": "off its site, with one Co site left empty 2.6 Å away", "r²SCAN": {"site_without_the_guest": {"neighbours": "8 Si at a mean 2.30 Å", "Voronoi_volume_A3": 10.6}, "guest_off_that_site_A": 2.56, "guest_to_neighbours_A": {"Si": [2.42, 2.42, 2.42, 2.42, 2.52, 2.52, 2.52, 2.52], "Co": [2.68, 2.68, 2.68, 2.68, 2.69]}, "guest_Voronoi_volume_A3": 11.5, "largest_move_of_the_host_A": 0.19, "guest_Bader_charge_e": 0.12, "guest_Hirshfeld_moment_muB": 0.0}, "PBEsol": {"guest_Hirshfeld_moment_muB": 0.0}, "RPBE": {"guest_Hirshfeld_moment_muB": 0.0}}], "at_the_interface": [{"form": "in place of Co, 0.6 Å from the plane", "such_places_per_nm2": 1.17, "r²SCAN": {"site_without_the_guest": {"neighbours": "2 N at a mean 2.29 Å and 7 Si at a mean 2.40 Å", "Voronoi_volume_A3": 10.8}, "guest_off_that_site_A": 0.85, "guest_to_neighbours_A": {"N": [2.04, 2.18, 2.25], "Si": [2.46, 2.56, 2.58, 2.61, 2.64, 2.82, 3.01]}, "guest_Voronoi_volume_A3": 11.5, "largest_move_of_the_host_A": 0.77, "guest_Bader_charge_e": 0.96, "guest_Hirshfeld_moment_muB": 0.0, "segregation_energy_eV": -2.53}, "PBEsol": {"guest_Hirshfeld_moment_muB": 0.0}, "RPBE": {"guest_Hirshfeld_moment_muB": 0.0}}, {"form": "in place of Co, 1.0 Å from the plane", "such_places_per_nm2": 1.17, "r²SCAN": {"site_without_the_guest": {"neighbours": "2 N at a mean 2.17 Å and 6 Si at a mean 2.40 Å", "Voronoi_volume_A3": 10.7}, "guest_off_that_site_A": 0.44, "guest_to_neighbours_A": {"N": [2.02, 2.09], "Si": [2.52, 2.53, 2.53, 2.54, 2.71, 2.87, 2.9]}, "guest_Voronoi_volume_A3": 11.8, "largest_move_of_the_host_A": 0.55, "guest_Bader_charge_e": 0.84, "guest_Hirshfeld_moment_muB": 0.0, "segregation_energy_eV": -2.43}}, {"form": "off its site, 2.7 Å from the plane, with one Co site left empty 2.2 Å away", "such_places_per_nm2": 1.17, "r²SCAN": {"site_without_the_guest": {"neighbours": "7 Si at a mean 2.28 Å and 4 Co at a mean 3.48 Å", "Voronoi_volume_A3": 11.5}, "guest_off_that_site_A": 2.17, "guest_to_neighbours_A": {"Si": [2.38, 2.4, 2.44, 2.47, 2.5, 2.52, 2.56, 2.68], "Co": [2.74, 2.75, 2.75, 2.77, 2.79]}, "guest_Voronoi_volume_A3": 11.9, "largest_move_of_the_host_A": 0.34, "guest_Bader_charge_e": 0.08, "guest_Hirshfeld_moment_muB": 0.0, "segregation_energy_eV": -1.95}}, {"form": "off its site, 2.8 Å from the plane, with one Co site (the roomiest) left empty 2.4 Å away", "such_places_per_nm2": 1.17, "r²SCAN": {"site_without_the_guest": {"neighbours": "7 Si at a mean 2.28 Å", "Voronoi_volume_A3": 11.6}, "guest_off_that_site_A": 2.37, "guest_to_neighbours_A": {"Si": [2.36, 2.45, 2.5, 2.51, 2.51, 2.53, 2.53, 2.61], "Co": [2.57, 2.67, 2.69, 2.76, 2.76]}, "guest_Voronoi_volume_A3": 12.0, "largest_move_of_the_host_A": 0.99, "guest_Bader_charge_e": 0.23, "guest_Hirshfeld_moment_muB": 0.0, "segregation_energy_eV": -1.22}}, {"form": "off its site, 2.7 Å from the plane, with one Co site (the tightest) left empty 2.4 Å away", "such_places_per_nm2": 1.17, "r²SCAN": {"site_without_the_guest": {"neighbours": "1 N at a mean 2.03 Å and 7 Si at a mean 2.30 Å", "Voronoi_volume_A3": 10.2}, "guest_off_that_site_A": 2.4, "guest_to_neighbours_A": {"Si": [2.33, 2.39, 2.47, 2.47, 2.48, 2.5, 2.61, 2.66], "Co": [2.7, 2.72, 2.75, 2.85, 2.86]}, "guest_Voronoi_volume_A3": 12.0, "largest_move_of_the_host_A": 0.58, "guest_Bader_charge_e": 0.03, "guest_Hirshfeld_moment_muB": 0.0, "segregation_energy_eV": -1.17}}, {"form": "in place of Co, 1.5 Å from the plane", "such_places_per_nm2": 1.17, "r²SCAN": {"site_without_the_guest": {"neighbours": "1 N at a mean 2.19 Å and 7 Si at a mean 2.32 Å", "Voronoi_volume_A3": 10.8}, "guest_off_that_site_A": 0.58, "guest_to_neighbours_A": {"N": [2.04, 2.53], "Si": [2.42, 2.55, 2.61, 2.61, 2.62, 2.68, 2.99]}, "guest_Voronoi_volume_A3": 13.3, "largest_move_of_the_host_A": 1.19, "guest_Bader_charge_e": 0.64, "guest_Hirshfeld_moment_muB": 0.0, "segregation_energy_eV": -1.14}}], "lowest_form": {"segregation_energy_eV": {"r²SCAN": -2.53, "PBEsol": -2.44, "RPBE": -2.48}, "agreement": "The methods agree on the sign. In r²SCAN, PBEsol and RPBE the interface binds the guest. They span 0.09 eV, or 4% of the largest.", "second_code": "On the same structures and the relaxations' k-points, VASP's r²SCAN differs from our DFT code's by -0.015 eV, or 0.6% of the value."}, "cohesion": {"method": "The cell is parted between its two materials by 13 Å of vacuum, with a dipole correction, and relaxed. The change in the work of separation is the guest's energy on the faces less that in its lowest form at the interface (Rice and Wang's measure), so a positive one strengthens it and a negative one embrittles it. This is ideal brittle parting, with no plasticity, and it matters only as far as the guest gathers there. r²SCAN relaxed 4 of the potential's forms on the faces. The two materials stay joined at the cell's second interface.", "lab_check": "This sort missed its lab check, of the sign of a guest's effect on adhesion. With the guest in the lowest form that counted on either face, r²SCAN (in some cases r²SCAN+rVV10) had the right sign in 12 of 13 cases where it lowers a measured adhesion, and in 6 of 11 where it raises one (3 of 11 before we found values on oxides' faces unsound, and stopped counting them). With the guest kept on the wire's face those were 9 of 13 and 9 of 11. Most of the measurements are loose, and a bare face can be far more reactive than a real one.", "doubts": ["Some of these results are doubtful; see the notes after them."], "with_the_guest_on_the_face_of_the_wire": {"form": "in place of Co, 0.2 Å beneath the outermost plane of the face of CoSi2", "r²SCAN": {"site_without_the_guest": {"neighbours": "7 Si at a mean 2.28 Å"}, "guest_off_that_site_A": 0.64, "guest_to_neighbours_A": {"Si": [2.38, 2.42, 2.43, 2.52, 2.62, 2.64, 2.65], "Co": [3.17, 3.19, 3.92, 3.96]}, "largest_move_of_the_host_A": 0.56, "guest_Bader_charge_e": -0.01, "guest_Hirshfeld_moment_muB": 0.0, "change_in_work_function_eV": -0.23, "segregation_energy_eV": -0.83}, "PBEsol": {"guest_Hirshfeld_moment_muB": 0.0}, "RPBE": {"guest_Hirshfeld_moment_muB": 0.0}, "change_in_work_of_separation_eV_per_guest": {"r²SCAN": 1.7, "PBEsol": 1.82, "RPBE": 1.82}, "at_this_coverage": {"r²SCAN": {"J_m2": 0.32, "percent_of_the_clean_work": 10.1}}, "agreement": "The methods agree on the sign. In r²SCAN, PBEsol and RPBE it raises the work of this parting, which isn't the easiest. They span 0.12 eV, or 7% of the largest."}, "with_the_guest_on_the_face_of_the_other_material": {"form": "1.0 Å beyond the outermost plane of the face of TaN, with one Co site left empty on the other face", "r²SCAN": {"site_without_the_guest": {"neighbours": "7 Si at a mean 2.28 Å"}, "guest_to_neighbours_A": {"N": [1.85, 1.85, 1.85]}, "largest_move_of_the_host_A": 0.23, "guest_Bader_charge_e": 1.84, "guest_Hirshfeld_moment_muB": 0.64, "change_in_work_function_eV": -1.23, "segregation_energy_eV": -2.16}, "PBEsol": {"guest_Hirshfeld_moment_muB": 0.27}, "RPBE": {"guest_Hirshfeld_moment_muB": 0.46}, "change_in_work_of_separation_eV_per_guest": {"r²SCAN": 0.37, "PBEsol": 0.51, "RPBE": 0.87}, "at_this_coverage": {"r²SCAN": {"J_m2": 0.07, "percent_of_the_clean_work": 2.2}}, "agreement": "The methods agree on the sign. In r²SCAN, PBEsol and RPBE it raises the work of separation of the interface. They span 0.50 eV, or 57% of the largest."}, "notes_on_the_results": {"doubts": ["The clean CoSi2 parts more easily within itself, so this isn't where the joint would break, and its own atoms may also gain by staying on the other face.", "So its faces are metastable, and the value of a guest that disturbs them is unsure by up to about 1.6 eV."]}}, "structure": {"about": "The lowest form at the interface, relaxed in r²SCAN, in Å, from the guest outwards. The interface is normal to z.", "cell": [[9.396, 3.255, 0.0], [-7.517, 6.51, 0.0], [-0.775, 0.227, 25.058]], "atoms": "W 0.00 0.00 0.00; N -1.05 0.99 1.45; N -0.11 -1.65 1.42; N 1.76 0.31 1.37; Si -2.27 -0.94 -0.13; Si 2.39 -0.91 0.14; Si 0.36 -2.04 -1.55; Si -1.63 1.20 -1.65; Si 0.48 2.59 -0.22; Si 2.16 1.07 -1.45; Si 0.36 0.25 -2.97; Ta -1.36 -0.64 2.71; Ta 0.54 1.48 2.69; Ta 1.43 -1.23 2.74; N -2.91 -1.16 1.44; N 0.82 3.10 1.39; Co -1.48 -3.18 -0.66; N 2.66 -2.23 1.27; Co -1.70 3.34 -0.74; Co 2.31 -3.06 -0.84; Co -3.69 -0.03 -1.52; Ta -2.29 2.10 2.62; Si -3.57 1.91 -0.30; Co 4.14 0.08 -0.72; Co 2.19 3.34 -1.46; Ta -0.45 -3.35 2.60; Co 0.41 -1.84 -3.83; N -3.84 1.54 1.35; Ta 3.36 0.95 2.63; Co -1.34 1.42 -3.94; N -1.04 0.97 4.16; Si -3.41 -2.29 -1.60; N -1.94 3.78 1.24; Si 0.42 -4.41 -0.32; Si -1.46 -2.95 -3.06; N -0.13 -1.75 4.17; N 1.77 0.41 4.16; N -2.09 -3.87 1.24; Co 2.24 1.45 -3.72; N 4.63 -0.16 1.25; Si 0.21 4.56 -1.62; Si -3.28 0.45 -3.56; Si 4.13 -1.97 -1.68; Si 2.30 -2.92 -3.17; Si -1.50 3.54 -3.12; Si -1.42 -0.78 -4.68; Ta -4.19 -0.09 2.65; Ta -0.41 4.23 2.65; Ta -3.25 -2.80 2.67; Si 4.12 0.28 -3.08; Si 2.29 -0.72 -4.64; N -2.94 -1.19 4.15; N 0.82 3.13 4.13; Ta 4.26 -1.76 2.63; Co -3.38 -1.80 -3.79; Si 0.43 2.54 -4.75; N 2.70 -2.30 4.13; Si -5.47 -0.84 -0.33; Si 2.34 3.70 -3.56; Ta -1.38 -0.66 5.59; Ta 0.50 1.50 5.59; N -3.88 1.52 4.10; Si -5.37 1.41 -1.85; N -1.99 3.69 4.11; Ta 1.44 -1.21 5.59; N -5.72 -0.67 1.35; Si 5.87 -1.14 0.33; N -2.01 -3.90 4.12; Co 4.19 -1.83 -3.93; N 4.58 -0.11 4.12; Si 0.39 -3.93 -4.75; Ta -5.14 2.61 2.60; Si -3.25 2.58 -4.78; Ta -2.32 2.05 5.54; Si 0.48 -1.80 -6.19; Ta -0.45 -3.38 5.54; Ta 3.32 0.97 5.57; Si -1.36 1.48 -6.25; Si 2.35 1.46 -6.16; Co -5.17 1.49 -4.12; Ta -4.21 -0.12 5.57; Ta -0.44 4.22 5.55; Ta -3.26 -2.83 5.57; Si -5.22 -0.78 -4.73; N -5.76 -0.67 4.11; Co -1.41 -0.71 -6.95; N -1.07 0.95 6.99; N -6.73 2.03 1.35; Ta 4.26 -1.74 5.53; Si -3.29 -1.79 -6.17; N -0.13 -1.76 7.00; N 1.75 0.41 7.02; Co 2.36 -0.69 -6.92; Ta -7.00 0.41 2.63; Co 0.52 2.58 -7.02; Si 6.05 -0.70 -4.68; N -2.96 -1.19 7.02; Si 0.48 0.38 -7.69; N 0.79 3.13 7.01; Si 4.25 -1.78 -6.24; N 2.69 -2.30 6.97; Ta -5.15 2.59 5.53; Co 0.49 -3.96 -7.01; N -2.01 3.67 6.94; N -6.71 2.05 4.09; N -3.91 1.51 6.97; Co -3.22 2.57 -7.05; N -2.03 -3.93 6.99; Si -5.12 1.49 -6.36; N 4.58 -0.10 6.98; Si -1.37 -2.86 -7.75; Si -3.25 0.39 -7.79; Si 2.38 -2.86 -7.74; Ta 0.46 1.45 8.50; Ta -1.38 -0.70 8.50; Ta 1.45 -1.26 8.50; Co -5.16 -0.72 -7.00; Si -1.35 3.68 -7.81; Si 4.25 0.37 -7.72; Ta -2.33 2.01 8.39; Ta -7.02 0.42 5.56; Si 2.40 3.65 -7.84; Co 7.89 -1.81 -3.90; Ta -0.46 -3.39 8.42; N -5.78 -0.65 7.02; Ta 3.31 0.97 8.49; Co 6.13 -0.68 -6.98; Si -1.36 -0.67 -9.24; Ta -0.49 4.21 8.48; Ta -4.21 -0.08 8.51; Ta -3.23 -2.81 8.50; Si 2.43 -0.72 -9.21; Ta 4.26 -1.72 8.38; Si 0.53 2.64 -9.30; N -6.72 2.03 6.98; N 1.75 0.38 9.75; N -1.20 0.94 9.85; Co 0.52 0.41 -9.97; N -0.12 -1.84 9.87; Si 0.56 -3.95 -9.29; Si -3.18 2.61 -9.33; Ta -5.19 2.60 8.44; N 0.72 3.06 9.75; Si 7.99 -1.78 -6.23; N -2.97 -1.15 9.90; N 2.82 -2.30 9.82; Co -1.28 -2.83 -10.04; N -2.11 3.63 9.66; Si -5.05 -0.64 -9.29; Co -3.18 0.46 -10.12; N -3.92 1.62 9.77; Co 2.43 -2.85 -10.04; N 4.60 -0.14 9.71; N -1.96 -3.94 9.82; Si 2.41 1.42 -10.46; Co -1.30 3.72 -10.15; Co 4.35 0.40 -10.02; Si 0.59 -1.71 -10.81; Si -1.28 1.55 -10.87; Ta -7.08 0.41 8.50; Co 2.47 3.67 -10.23; Si 6.23 -0.66 -9.28; Si -1.93 -0.27 11.08; N -5.80 -0.65 9.75; Si -3.15 -1.72 -10.80; Si -0.30 -3.47 10.93; Si 1.74 0.01 11.41; Si -3.49 3.11 10.64; Si 0.10 2.97 11.36; Si 4.30 -1.75 -10.86; Co -0.08 -1.42 11.85; N -6.73 2.07 9.85; Si -5.00 1.54 -10.92; Co -1.82 1.84 11.90; Si 0.68 0.49 -12.24; Co 3.35 -1.57 11.89; Si 5.23 -0.32 11.30; Si -1.17 -2.66 -12.28; Co -3.80 -1.45 12.00; Si 2.40 -2.82 -12.24; Co 1.81 2.02 12.51; Si -3.07 0.58 -12.42; Si -5.78 -0.39 11.44; Si 4.44 0.49 -12.26; Si -1.28 3.79 -12.43; Co -5.79 1.92 11.71; Si 8.08 -1.68 -10.92; Co 7.28 -1.23 11.76; Si -6.89 0.79 -12.44"}, "run_times": ["relaxations with the learned potential PET-MAD, which propose the guest's sites, 3 runs (96 to 189 atoms): 124 to 688 s each on 16 vCPUs (AMD EPYC, Intel Xeon).", "r²SCAN relaxation in our DFT code, 15 runs (96 to 189 atoms): 70 to 6,398 s each on 8 vCPUs (AMD EPYC, AMD EPYC 9755, Intel Xeon).", "r²SCAN single point, with a search for lower electronic states, in our DFT code, 2 runs (96 atoms): 477 to 877 s each on 8 vCPUs (AMD EPYC, Intel Xeon).", "PBEsol stresses of the perfect crystal, for its lattice, in our DFT code (3 atoms): 6 s on 16 vCPUs (AMD EPYC).", "PBEsol single point, with a search for lower electronic states, in our DFT code, 2 runs (96 atoms): 261 to 275 s each on 8 vCPUs (AMD EPYC, Intel Xeon).", "RPBE stresses of the perfect crystal, for its lattice, in our DFT code (3 atoms): 6 s on 16 vCPUs (AMD EPYC).", "RPBE single point, with a search for lower electronic states, in our DFT code, 2 runs (96 atoms): 225 to 378 s each on 8 vCPUs (AMD EPYC, AMD EPYC 9755).", "r²SCAN single point, with a search for lower electronic states, in our DFT code, 7 runs (189 atoms): 1,809 to 3,815 s each on 16 vCPUs (AMD EPYC, Intel Xeon, Intel Xeon 6975P-C).", "PBEsol single point, with a search for lower electronic states, in our DFT code, 3 runs (189 atoms): 32 to 69 s each on one H100.", "PBEsol single point, with a search for lower electronic states, in our DFT code, 2 runs (189 atoms): 30 to 63 s each on one H200.", "RPBE single point, with a search for lower electronic states, in our DFT code, 3 runs (189 atoms): 33 to 140 s each on one H100.", "RPBE single point, with a search for lower electronic states, in our DFT code, 2 runs (189 atoms): 41 to 115 s each on one H200.", "r²SCAN relaxation in our DFT code (189 atoms): 17 s on one H200.", "r²SCAN relaxation in our DFT code, 9 runs (189 atoms): 19 to 43 s each on one H100.", "r²SCAN single point, with a search for lower electronic states, in our DFT code (189 atoms): 285 s on one H200.", "r²SCAN single point, with a search for lower electronic states, in our DFT code, 3 runs (189 atoms): 149 to 310 s each on one H100."]}